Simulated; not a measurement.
{"formula": "Al2UO6", "space_group": "C2/m", "property": "effective masses", "method": {"name": "r²SCAN without spin–orbit coupling or phonons, as the bare bands' conductivity masses, averaged over each edge's carriers at 300 K", "program": "The DFT code and BoltzTraP2 26.3.1"}, "notes": ["A carrier's mass is the harmonic mean over directions.", "The distance to the next band is the least at one k-point, among the states within 0.1 eV of the edge.", "Values are capped at 50 mₑ. A heavier mass is only rough, and the interpolation's noise can make it far too light.", "In reality an actinide's 5f bands are much changed by spin–orbit coupling and by correlation, which are left out, so the figures for any edge that is made of them are only a rough guide.", "Coordinates of k are in the reciprocal axes of the conventional cell.", "The remaining notes are on the crystal's structure and ground state.", "Where empty 5f levels set the gap, that in r²SCAN can be far narrower than a hybrid functional's, and we haven't tested it against measurement.", "With spin–orbit coupling a gap in r²SCAN is usually too narrow, so it needn't be nearer the real one than the gap without."], "caution": "Some of these results are doubtful; see the notes after them.", "structure": {"cell": {"a": 9.474, "b": 3.616, "c": 6.402, "beta": 118.67}, "sites": [["Al", "4i", 0.1788, 0, 0.5957], ["U", "2a", 0, 0, 0], ["O", "4i", 0.024, 0, 0.7031], ["O", "4i", 0.2788, 0, 0.394], ["O", "4i", 0.3541, 0, 0.9119]], "relaxed_in": "r²SCAN", "starting_structure": "a calculated one from the Alexandria database"}, "values": {"electron_mass_mₑ": 7.5, "electron_masses_by_direction_mₑ": {"along b": 2.7, "at 19° from the normal to the bc plane": 45, "at 19° from c": "over 50"}, "electron_density_of_states_mass_mₑ": 19, "effective_density_of_conduction_states_at_300_K_per_cm3": 2.1e+21, "conduction_bottom_at": "Γ", "distance_to_the_next_conduction_band_eV": 0.01, "hole_mass_mₑ": 2.0, "hole_masses_by_direction_mₑ": {"along b": 0.92, "at 2° from c": 3.3, "at 2° from the normal to the bc plane": 7.2}, "hole_density_of_states_mass_mₑ": 4.1, "effective_density_of_valence_states_at_300_K_per_cm3": 2.1e+20, "valence_top_at": "near k = (0, 0.31, 0)", "distance_to_the_next_valence_band_eV": 0.38}, "ground_state": {"method": "r²SCAN", "program": "dft", "energy_above_hull_meV_per_atom": 28, "magnetic_order": "none"}, "notes_on_the_results": {"notes": ["Electrons, whose edge lies at Γ: 2.73 mₑ along b, 44.8 at 19° from the normal to the bc plane and over 74 at 19° from c, with a harmonic mean of 7.46. Their density-of-states mass, with all bands and valleys, is 18.8 mₑ. At the edge's own wavevector, the next band lies 0.19 eV higher. Among the states within 0.1 eV of the edge, that vertical distance falls to about 0.01 eV.", "With spin–orbit coupling the conduction bottom is at the zone-boundary point k = (1, 0, −0.5), so the electrons' masses may differ from these.", "A check of the slopes at some points suggests that the interpolation makes the electrons about 7% too light."], "on_the_method": {"known_error": "We have no test on bands as narrow as its electrons', whose masses depend strongly on the functional, and whose real carriers often hop as small polarons."}}, "run_times": {"this_property": ["r²SCAN single point with band energies, 2 runs (9 atoms, 108 k-points): 11 s (bands at 1 k-point) and 13 s (bands at 164 k-points) on 4 vCPUs (Intel Xeon).", "r²SCAN single point with band energies, 4 runs (9 atoms, 108 k-points): from 3 s (bands at 258 k-points) to 7 s (bands at 320 k-points) on 16 vCPUs, summing to 19 s.", "BoltzTraP2, band interpolation and Boltzmann transport (9 atoms, 5 bands, 682 irreducible k-points): 12 s on 4 vCPUs (AMD EPYC).", "Together these used 7.5 vCPU-minutes."]}}